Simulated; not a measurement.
{"formula": "BaSnO3", "space_group": "Pm-3m", "property": "relaxed structure and ground state", "method": {"name": "PBEsol", "program": "dft", "in_general": "The crystal is relaxed with density functional theory in a plane-wave PAW code, using PBEsol, a GGA functional, with spin. DFT starts from a learned potential's guess (PET-MAD or PET-OMat) where that lies near the starting structure, and from the starting structure too where the guess goes far. A few collinear magnetic orders are tried wherever a moment survives, and the relaxation keeps the starting symmetry unless such an order lowers it. All this is at 0 K, for perfectly ordered crystals, without zero-point energy, spin–orbit coupling, a Hubbard U or long-range dispersion forces."}, "structure": {"cell": {"a": 4.122}, "sites": [["Ba", "1a", 0, 0, 0], ["Sn", "1b", 0.5, 0.5, 0.5], ["O", "3c", 0, 0.5, 0.5]], "relaxed_in": "PBEsol", "starting_structure": "a measured one from the Crystallography Open Database", "before_relaxation": {"space_group": "Pm-3m", "cell": {"a": 4.108}, "sites": [["Ba", "1a", 0, 0, 0], ["Sn", "1b", 0.5, 0.5, 0.5], ["O", "3c", 0, 0.5, 0.5]]}}, "values": {"volume_Å3_per_atom": 14.01, "density_g_per_cm3": 7.21, "formation_energy_eV_per_atom": -2.298, "band_gap_eV": 0.86, "least_direct_gap_eV": 1.34, "magnetic_order": "none"}, "measured": ["Measured at an unlisted temperature: a = 4.108 Å (Megaw, Proceedings of the Physical Society, London 58, 133, 1946; COD 1538370). Cells that old were often given in kX units, and so may be 0.2% too short. The relaxed volume is 1.0% larger."], "notes_on_the_results": {"notes": ["Relaxed BaSnO₃: space group Pm-3m, 5 atoms in the primitive cell, 14.01 Å³ per atom, 7.21 g/cm³", "Neighbours: Ba has 12 O at 2.91 Å [BaO₁₂ cuboctahedron]. Sn has 6 O at 2.06 Å [SnO₆ octahedron]. O has 2 Sn at 2.06 Å (180° apart) and 4 Ba at 2.91 Å. The shortest Ba–Sn distance is 3.57 Å.", "Formation energy: −2.298 eV per atom, from bcc Ba (space group Im-3m), white Sn (space group I4_1/amd; PBEsol puts this form 26 meV per atom lower than grey Sn) and O₂ molecules.", "Magnetism: no moments survive from a start with parallel spins.", "Band gap (PBEsol): 0.86 eV, indirect, from R to Γ. The least direct gap is 1.34 eV, at Γ."]}, "run_times": {"this_calculation": ["PBEsol single point, 2 runs (5 atoms): 2 s (9×9×9 k-mesh) and 5 s (128 k-points, spin-polarised) on 4 vCPUs (Intel Xeon).", "PBEsol relaxation (5 atoms, 256 k-points, 4 steps): 6 s on 4 vCPUs (Intel Xeon).", "PBEsol single point with band energies, 2 runs (5 atoms, 500 k-points): 2 s (bands at 4 k-points) and 9 s (bands at 79 k-points) on 4 vCPUs (Intel Xeon).", "Together these used 96 vCPU-seconds."]}}